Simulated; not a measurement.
{"formula": "GaVSe3", "space_group": "P2_1/m", "property": "refractive index and optical absorption", "method": {"name": "r²SCAN+rVV10 by independent particles, moved to HSE06's gap, without excitons, local fields, phonons or spin–orbit coupling", "program": "dft", "known_error": "We have no test on magnets, and in our tests on 54 other crystals with direct gaps over 1.2 eV, it missed the refractive index measured below the gap by 3% on average."}, "notes": ["HSE06 can open a false gap in a magnetic chalcogenide, pnictide or intermetallic compound of V, Cr, Fe, Co or Ni that is really a metal, or make a real gap far too wide: in one of our tests three times the measured one.", "The onsets share the error of HSE06's gap. In our tests on 44 magnetic insulators of 3d metals, HSE06 missed the measured gap, mostly an edge of absorption, by 0.7 eV on average, and was usually too wide.", "The remaining notes are on the crystal's structure and ground state.", "Without a U, the gap in r²SCAN+rVV10 of a compound with moments on an open d shell can be several times too narrow.", "r²SCAN+rVV10 can choose the wrong magnetic order, or give one to a crystal that really has none."], "caution": "Some of these results are doubtful; see the notes after them.", "structure": {"cell": {"a": 6.265, "b": 3.747, "c": 9.885, "beta": 96.38}, "sites": [["Ga", "2e", 0.0127, 0.25, 0.2729], ["V", "2e", 0.4714, 0.25, 0.863], ["Se", "2e", 0.1694, 0.25, 0.6437], ["Se", "2e", 0.3857, 0.25, 0.2811], ["Se", "2e", 0.7633, 0.25, 0.0454]], "relaxed_in": "r²SCAN+rVV10", "starting_structure": "a calculated one from the Alexandria database"}, "values": {"refractive_index_at_long_wavelengths": 3.05, "electronic_permittivity": 9.31, "refractive_index_at_589_nm": 2.47, "refractive_index_at_589_nm_by_polarisation": {"along b": 2.01, "at 16° from c": 2.4, "at 22° from a": 3.34}, "birefringence_at_long_wavelengths": 0.156, "birefringence_at_589_nm": 1.326, "abbe_number": null, "onset_of_direct_absorption_at_1_per_μm_eV": 1.43, "onset_above_band_gap_eV": 0.05, "onset_of_direct_absorption_at_10_per_μm_eV": 1.74, "direct_absorption_at_589_nm_per_μm": 29, "efficiency_of_an_ideal_solar_cell_0.5_μm_thick_by_direct_absorption_percent": 31.3}, "ground_state": {"method": "r²SCAN+rVV10", "program": "dft", "energy_above_hull_meV_per_atom": 74, "magnetic_order": "antiferromagnetic"}, "notes_on_the_results": {"notes": ["Every transition is moved up by 0.78 eV, which makes the least direct gap 1.40 eV, as in HSE06. The band gap in HSE06 is 1.38 eV, and without phonons nothing is absorbed between the two.", "The transition across r²SCAN+rVV10's least direct gap is weak: its Kane energy 2|p|²/m is 0.05 eV, as a mean over polarisations. The first transition at that point whose mean Kane energy is 1 eV or more lies 1.82 eV higher.", "Some polarisation reaches 1 per μm at 1.40 eV, and at 1.54 eV all of them do, a spread of 0.14 eV. The first polarisation lies at 30° from a and the last nearly perpendicular to the bc plane, 45° apart.", "Up to 8 eV, the mean ε₂, smoothed by 0.1 eV, has peaks of 8.6 at 2.0 eV, 6.4 at 2.9 eV and 9.9 at 4.6 eV.", "Light of 589 nm lies above the direct gap, so the index there is the real part of a complex one, which we haven't tested and which can change fast with the wavelength. The mean index doesn't rise from 656 nm to 486, where it is 3.91 and 3.18, so it has no Abbe number.", "Sunlight (AM1.5G) offers 33.7 mA/cm² above the band gap of 1.38 eV, of which a film 500 nm thick on a mirror, with no reflection at its front, absorbs 31.5. With only the radiative loss of a perfect absorber with that gap, a film's efficiency would be 31.3%. That is as uncertain as the absorption near the edge.", "The shift exceeds the gap that it corrects, so the strength of the absorption near the edge is uncertain. Where that absorption is strong, the index is uncertain too, even at long wavelengths. In a magnet one shift for all transitions is crude, and those within an ion's own shell, which colour many such crystals, are missing. Local fields would lower the index and the absorption most for light polarised perpendicular to its layers. In our tests on four layered semiconductors, that index less the one within the layers was 0.2 to 0.6 too high, so a large birefringence may be half the real one, and a small one many times too small or of the wrong sign.", "The remaining notes are on the crystal's structure and ground state.", "Another structure of this formula, one built by analogy with a form of GaCrSe₃, in space group Pnma, lies 42 meV per atom below the crystal."]}, "run_times": {"this_property": ["HSE06 single point with band energies, 2 runs (20 atoms, 18 k-points, bands at 10 k-points, spin-polarised): 1.7 to 3.2 min each on 16 vCPUs (AMD EPYC).", "PBEsol+U single point, 4 runs (20 atoms, 6 k-points, spin-polarised): 19 to 38 s each on 4 vCPUs, summing to 1.9 min.", "PBEsol+U search for the lowest filling of the orbitals (20 atoms, 6 k-points, spin-polarised, light settings): 11 min on 4 vCPUs (Intel Xeon).", "r²SCAN+rVV10 single point with independent-particle optics (20 atoms, 96 k-points, 254 bands, k·p interpolation between the k-points, spin-polarised): 2.0 min on 16 vCPUs (AMD EPYC).", "r²SCAN+rVV10 single point with independent-particle optics (20 atoms, 96 k-points, 1 k-point for the optics, 50 empty bands, spin-polarised): 62 s on 16 vCPUs (AMD EPYC).", "Together these used 3.0 vCPU-hours."]}}